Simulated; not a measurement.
{"formula": "Ni3Cr(PO4)4", "space_group": "Pm", "property": "band gap", "method": {"name": "HSE06, without phonons or spin–orbit coupling", "program": "dft", "known_error": "In our tests on 44 magnetic insulators of 3d metals, HSE06 missed the measured gap, mostly an edge of absorption, by 0.7 eV on average, and was usually too wide."}, "notes": ["The least direct gap is taken within one spin.", "HSE06's band edges were sought on its k-mesh, at points where the ground state's bands lie at or near their edges, and where its own levels pointed to a narrower gap. So a place that symmetry doesn't fix is usually taken from those bands, and is only rough.", "HSE06 can hold up moments and open a false gap in a compound that is really a metal, as many with one d electron or a mixed valence are.", "Coordinates of k are in the reciprocal axes of the conventional cell.", "The remaining notes are on the crystal's structure and ground state.", "r²SCAN+U can choose the wrong magnetic order, or give one to a crystal that really has none."], "caution": "The crystal's structure or ground state is in some doubt; see the notes after the results.", "values": {"band_gap_eV": 0.68, "gap_type": "indirect, but nearly direct", "valence_top_at": "zone-boundary point k = (0, 0, 0.5)", "conduction_bottom_at": "near k = (0.25, 0, −0.5)", "least_direct_gap_eV": 0.69, "least_direct_gap_at": "Γ", "sizes_of_the_largest_moments_within_atomic_spheres_μB": {"Cr": 1.84, "Ni": 1.67, "O": 0.15}}, "structure": {"cell": {"a": 4.691, "b": 5.647, "c": 9.691, "beta": 90.4}, "sites": [["Ni", "1a", 0, 0, 0], ["Ni", "1a", 0.3805, 0, 0.5006], ["Ni", "1b", 0.5029, 0.5, 0.9539], ["Cr", "1b", 0.8853, 0.5, 0.4524], ["P", "1a", 0.5506, 0, 0.8201], ["P", "1a", 0.853, 0, 0.3123], ["P", "1b", 0.0561, 0.5, 0.1333], ["P", "1b", 0.319, 0.5, 0.6375], ["O", "1a", 0.17, 0, 0.3305], ["O", "1a", 0.2291, 0, 0.8383], ["O", "1a", 0.6078, 0, 0.667], ["O", "1a", 0.7609, 0, 0.1634], ["O", "1b", 0.1124, 0.5, 0.289], ["O", "1b", 0.2659, 0.5, 0.7907], ["O", "1b", 0.6339, 0.5, 0.6062], ["O", "1b", 0.7334, 0.5, 0.1156], ["O", "2c", 0.156, 0.2947, 0.5601], ["O", "2c", 0.2085, 0.2893, 0.0614], ["O", "2c", 0.7097, 0.2146, 0.3936], ["O", "2c", 0.7052, 0.2111, 0.8938]], "relaxed_in": "r²SCAN+U (U = 2.4 eV on Ni and 1 eV on Cr)", "starting_structure": "a calculated one from the Alexandria database"}, "ground_state": {"method": "r²SCAN+U", "program": "dft", "energy_above_hull_meV_per_atom": 108, "band_gap_eV": 0.0, "magnetic_order": "ferromagnetic"}, "notes_on_the_results": {"notes": ["Both edges belong to the majority spin.", "The structure was relaxed as a metal's, since r²SCAN+U leaves it no gap.", "The remaining notes are on the crystal's structure and ground state.", "The crystal comes out as a metal with its U, which suits insulators: a U favours moments, and an order of charges or orbitals that would open a gap can be missed."]}, "run_times": {"this_property": ["HSE06 single point with band energies, 3 runs (24 atoms, 64 k-points, spin-polarised): from 2.7 min to 3.0 min (both of those: bands at 6 k-points) on 16 vCPUs (AMD EPYC), summing to 8.6 min.", "PBEsol+U single point, 6 runs (24 atoms, 12 k-points, spin-polarised): 19 to 23 s each on 4 vCPUs (AMD EPYC), summing to 2.1 min.", "PBEsol+U search for the lowest filling of the orbitals (24 atoms, 12 k-points, spin-polarised, light settings): 2.0 min on 4 vCPUs (AMD EPYC).", "Together these used 2.5 vCPU-hours."]}}